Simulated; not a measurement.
{"formula": "Be2TeSe", "space_group": "P-4m2", "property": "Pockels effect", "method": {"name": "r²SCAN perturbation theory for χ⁽²⁾, the Raman tensors, the Born charges and the vibrations at Γ, in a clamped cell at 0 K and at low optical frequency", "program": "The DFT code for χ⁽²⁾, the Raman tensors and the refractive indices for the vibrations, the Born charges and the clamped permittivity for the crystal's structure, with our own scripts for combining those by Veithen, Gonze and Ghosez's formula", "known_error": "In our tests on ten bulk crystals with gaps over 1.5 eV in r²SCAN, a main entry was typically 16% from the measured one and 0.6 to 1.3 times it, but three or four times off against films of AlN and GaN, and other entries were rougher."}, "notes": ["r is in Voigt's notation, with x, y and z along a, b and c. Symmetry gives the entries that aren't listed, and all change sign in the inverted crystal.", "Each largest value is over all polarisations of the light and directions of the field. The field's sense, which isn't given, is the one that makes r positive, and its parts' signs follow that.", "A field E changes the refractive index n by −n³rE/2.", "The values leave out spin–orbit coupling.", "The remaining notes are on the crystal's structure and ground state.", "The gap in r²SCAN is typically 20 to 30% too narrow, by our tests.", "With spin–orbit coupling a gap in r²SCAN is usually too narrow, so it needn't be nearer the real one than the gap without."], "structure": {"cell": {"a": 3.834, "c": 5.407}, "sites": [["Be", "2g", 0, 0.5, 0.2705], ["Te", "1a", 0, 0, 0], ["Se", "1c", 0.5, 0.5, 0.5]], "relaxed_in": "r²SCAN", "starting_structure": "a calculated one from the Open Quantum Materials Database"}, "values": {"largest_r_pm_per_V": 0.38, "largest_n3r_pm_per_V": 6.06, "largest_n3r_over_the_permittivity_along_the_field_pm_per_V": 0.75, "of_the_largest_r": {"light_polarised": "at θ = 49° from z and φ = 0° from x", "field": "at θ = 67° from z and φ = 0° from x", "electrons_part_pm_per_V": -0.58, "ions_part_pm_per_V": 0.96, "clamped_permittivity_along_the_field": 8.06, "vibrations_that_give_most": [{"frequency_cm-1": 481, "part_pm_per_V": 0.57, "kinetic_energy": "94% on Be"}, {"frequency_cm-1": 400, "part_pm_per_V": 0.21, "kinetic_energy": "92% on Be"}, {"frequency_cm-1": 471, "part_pm_per_V": 0.18, "kinetic_energy": "92% on Be"}]}, "r_pm_per_V": {"r51": 0.36, "r13": 0.26}, "electrons_parts_pm_per_V": {"r51": -0.51, "r13": -0.51}, "ions_parts_pm_per_V": {"r51": 0.87, "r13": 0.77}, "refractive_indices_for_light_polarised": {"across c": 2.509, "along c": 2.507}}, "ground_state": {"method": "r²SCAN", "program": "dft", "energy_above_hull_meV_per_atom": 42, "magnetic_order": "none"}, "notes_on_the_results": {"notes": ["The electrons' response keeps r²SCAN's own gap, which is about 2.3 eV on its k-mesh, though a mesh can miss the band edges. The cell is clamped, as above its acoustic resonances, so the part that a piezoelectric strain adds is left out.", "The product n³r is largest for about the same light and field as r.", "The ratio of n³r to the clamped permittivity along the field is largest for about the same light and field as r.", "The structure was relaxed with older ones. The vibrations and the Born charges have the older ones too."]}, "run_times": {"this_property": ["r²SCAN DFPT Γ-point phonons, permittivity and Born charges with their ground state (4 atoms, 245 k-points, further k-points of its own for the field's response): 23 s on 4 vCPUs (AMD EPYC).", "r²SCAN DFPT Raman tensors and χ⁽²⁾ with their ground state (4 atoms, 180 k-points, further k-points of its own for the field's response): 50 s on 16 vCPUs (Intel Xeon).", "Together these used 15 vCPU-minutes."]}}